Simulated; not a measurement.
{"formula": "Cu2CoF6", "space_group": "C2/m", "property": "magnetic ordering temperature, exchange couplings and magnons", "method": {"name": "r²SCAN+U (U = 3 eV on Cu and 2.3 eV on Co) fit to collinear orders' energies, with a classical Monte Carlo", "program": "The DFT code and UppASD 6.0.2", "known_error": "On oxides and fluorides with a U it was mostly too low, and came within a quarter of the measured ordering temperature for 7 of 9 in our first test but only 1 of 11 in a second, where it gave 0.1 to 2 times the measured one, and it was far too high for a ferromagnetic iodide."}, "notes": ["The couplings are from the energies of collinear orders, with the relaxed crystal held. 14 runs were made, in cells of up to 18 atoms. The k-meshes have 45 to 96 points. The order's distortion, which is averaged out of the structure, is left out of these runs too. It lowers the calculated order, so the model can understate that order's stability and its ordering temperature.", "The Curie–Weiss temperature is much rougher than an ordering temperature, and can have the wrong sign where couplings compete.", "With a U the couplings and magnons may still be too strong. Classical spins order too low, which can hide that in the temperature.", "The remaining notes are on the crystal's structure and ground state.", "In our tests on five chlorides and bromides, the gap in r²SCAN with a U was up to 1.5 eV too narrow. We have tested no fluoride, whose gap may be several eV too narrow.", "r²SCAN+U can choose the wrong magnetic order, or give one to a crystal that really has none.", "Where Cu is beyond divalent, the gap and the moments can be false: r²SCAN with a U gave both to LaCuO₃, whose films are paramagnetic metals (Wang et al., arXiv:2504.07369, 2025)."], "caution": "Some of these results are doubtful; see the notes after them.", "values": {"neel_temperature_K": null}, "structure": {"cell": {"a": 10.475, "b": 3.702, "c": 6.593, "beta": 122}, "sites": [["Cu", "4i", 0.1793, 0, 0.6262], ["Co", "2a", 0, 0, 0], ["F", "4i", -0.0041, 0, 0.6968], ["F", "4i", 0.2953, 0, 0.3846], ["F", "4i", 0.3652, 0, 0.9243]], "relaxed_in": "r²SCAN+U (U = 3 eV on Cu and 2.3 eV on Co)", "starting_structure": "a calculated one from the Alexandria database"}, "ground_state": {"method": "r²SCAN+U", "program": "dft", "energy_above_hull_meV_per_atom": 70, "magnetic_order": "antiferromagnetic"}, "notes_on_the_results": {"notes": ["Without a U, this fit gave KCuF₃ five times its measured temperature, so with spins on Cu none of the figures below is given as a value.", "They are fitted to E = −Σ J e·e over pairs of unit vectors, so a positive J favours parallel spins. There are 7 couplings, out to 3.8 Å, which take in those of longer bonds. Of the couplings, 2 are too small to tell from none, and taken as none. The model lacks a coupling between spins two steps apart along a row of neighbours, at 7.4 Å, which no order in a merely doubled cell can show. The fit misses the energies by 0.09 meV per spin, where those energies span 29 meV per spin. The spins are Cu 1.0 and Co 3.0 μB, by the orders' net moments.", "The chief couplings in meV, each with the first atom's number of such neighbours and how their spins lie: Cu–Co −1.3 (2 at 3.47 Å, half opposed), −5.3 (1 at 3.51 Å, opposed), +0.11 (1 at 3.81 Å, parallel); Cu–Cu −14.1 (2 at 3.70 Å, opposed); Co–Co −1.7 (2 at 3.70 Å, opposed).", "All of one atom's couplings add up to: Cu +33.5, Co +14.2 meV. In such a sum each counts as positive where it favours this order. In the model, parallel spins lie 29 meV per spin above this order, with the structure held.", "This order isn't quite stable in the model, but cooling it in UppASD finds nothing that is lower by a thousandth of its energy.", "In a classical Monte Carlo (UppASD) it orders at 33 K, against 117 K in mean field. Many other orders have almost the same energy, and the order in which the simulated sample began may only be frozen in, so the Monte Carlo's figure is an upper bound. The Curie–Weiss temperature is −63 K for these classical spins.", "Magnons, by UppASD's linear spin-wave theory without anisotropy: their band is 67 meV wide, and long waves travel at 8.5 km/s in the fastest direction. The long waves' speed in the slowest direction couldn't be settled.", "With the same couplings, quantum spins that all had one S would have mean-field and Curie–Weiss temperatures (S + 1)/S times as large as these classical ones. But the model's moments differ in size, and if the real spins do too, no such factor holds.", "The remaining notes are on the crystal's structure and ground state.", "In its magnetic order, a distortion shifts atoms by up to 0.01 Å, which is averaged out in the structure that is given."]}, "run_times": {"this_property": ["r²SCAN+U single point, 5 runs (18 atoms, 45 k-points, spin-polarised): 10 to 15 s each on 16 vCPUs (AMD EPYC), summing to 62 s.", "r²SCAN+U single point, 9 runs (spin-polarised): from 28 s to 45 s (both of those: 18 atoms, 48 k-points) on 4 vCPUs (AMD EPYC), summing to 5.3 min.", "UppASD, classical Heisenberg Monte Carlo temperature scan with the model's ground state and spin waves (6 spins and 22 couplings per cell, supercells of some thousands of spins): 29 s on 16 vCPUs (AMD EPYC).", "Together these used 45 vCPU-minutes."]}}